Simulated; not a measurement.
{"formula": "Cr2BeB2", "space_group": "P4/mbm", "property": "electric field gradients and quadrupole couplings", "method": {"name": "r²SCAN", "program": "dft", "known_error": "In our tests on 74 crystals, none a known magnet or with a U, 83 quadrupole couplings lay typically 10% from the measured ones, but small ones can be far off, and in four salts with nearly degenerate d orbitals Fe's Mössbauer splittings were mostly 1.6 to 3 times too large."}, "notes": ["The gradients are for atoms at rest. Vzz is the tensor's principal value of largest size. A coupling is the size of eQVzz/h, for the isotope's tabulated quadrupole moment Q (Stone, IAEA, INDC(NDS)-0833, 2021).", "The gradients are those of the magnetic state, whose order, uneven filling of the orbitals or slight distortion can give a site a gradient or an asymmetry that the structure's symmetry forbids. Where it makes a site's atoms differ, the largest is given. An NQR line leaves out the hyperfine field of that order, which would split it.", "The remaining notes are on the crystal's structure and ground state.", "r²SCAN can give a metal moments that are too large, or that the real one lacks, and can choose the wrong order."], "caution": "Some of these results are doubtful; see the notes after them.", "structure": {"cell": {"a": 5.295, "c": 2.944}, "sites": [["Cr", "4g", 0.1778, 0.6778, 0], ["Be", "2b", 0, 0, 0.5], ["B", "4h", 0.3837, 0.8837, 0.5]], "relaxed_in": "r²SCAN", "starting_structure": "a calculated one from the Open Quantum Materials Database"}, "values": {"sites": {"Cr": {"Vzz_1e21_V_per_m2": -1.88, "asymmetry": 0.69, "isotope": "53Cr", "quadrupole_coupling_size_MHz": 6.81, "highest_NQR_line_MHz": 3.66}, "Be": {"Vzz_1e21_V_per_m2": -0.09, "asymmetry": 0.0, "isotope": "9Be", "quadrupole_coupling_size_MHz": 0.118, "highest_NQR_line_MHz": 0.059}, "B": {"Vzz_1e21_V_per_m2": 0.38, "asymmetry": 0.97, "isotope": "11B", "quadrupole_coupling_size_MHz": 0.373, "highest_NQR_line_MHz": 0.214}}}, "ground_state": {"method": "r²SCAN", "program": "dft", "energy_above_hull_meV_per_atom": 0, "magnetic_order": "ferromagnetic"}, "notes_on_the_results": {"notes": ["By Löwdin's projections, B's p orbital along the axis of Vzz holds 0.83 electrons, and the two across it 0.87 each on average. These counts move charge from anions to cations, so they compare only between sites with like neighbours, and to about 0.03 electron. In our tests an imbalance of under 0.2 electron followed the gradient poorly.", "At Cr and Be, a coarser mesh of k-points may change the gradient by up to a quarter, or by 0.04 × 10²¹ V/m² where it is small.", "Where the asymmetry is near 1, Vzz's sign and axis say little."]}, "run_times": {"this_property": ["r²SCAN single point with electric field gradients, 2 runs (10 atoms, spin-polarised): 16 s (2,200 k-points) and 19 s (4,598 k-points) on 16 vCPUs (AMD EPYC).", "r²SCAN single point (10 atoms, 1,078 k-points, spin-polarised): 22 s on 4 vCPUs (AMD EPYC).", "Together these used 11 vCPU-minutes."]}}